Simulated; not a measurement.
{"step": "H2O2* → 2 OH*", "covered_by": "O*, 12 in the cell, or 10.7 a nm²", "face": "Mo(110)", "about": "Part of a network of reactions for the thermal atomic layer deposition of Mo on itself. The slab was cut from the crystal at rev-vdW-DF2's lattice (a = 3.149 Å), and is 6.7 Å thick, with its lowest 50% of atoms held. In rev-vdW-DF2's tests of this slab with Cl, CO and an adatom, a finer k-mesh than the energies' moved an energy of adsorption by up to 0.03 eV (1.5%), a wider cell (where the site was the same) by 0.02 eV (0.8%), and more held layers by 0.02 eV (0.9%), where the percentages are of those energies' mean size. ", "method": "Plane-wave PAW DFT in our DFT code. rev-vdW-DF2 made the structures and vibrations, from starts that learned potentials proposed, and r²SCAN+rVV10, optB88-vdW and RPBE are single points on those structures. optB88-vdW is close kin to rev-vdW-DF2, so their agreement shows little. RPBE has no dispersion, so it binds large fragments too weakly, to the slab and to each other. A star marks what is adsorbed. Energies are electronic, with no zero-point energy unless they say so. PET-MAD ran with D3 dispersion. The slab is Mo64, with its lowest 32 atoms held, in a cell of 1.12 nm² by 22.5 Å, with a dipole correction. Its k-mesh is 2×2 shifted for structures and 3×3 for energies, which are extrapolated from a Gaussian smearing of 0.2 eV. Each energy had a search for lower electronic states. rev-vdW-DF2's also tested for a magnet, and the other methods have spin only where it found one. In a bond or a structure the slab's atoms are marked (s) and the layer's (l), and z is from the slab's highest atom under the layer alone. Atoms count as bonded within 1.22 times the sum of their covalent radii plus 0.1 Å, and hollows of different stacking aren't told apart. Wavenumbers are with the slab held still, so by the reduced mass the stretch of a bond to one of its atoms is too low, by up to about half where that atom is much the lighter. The layer is held still too, so the stretch of a heavy atom's bond to one of its light atoms can be several times too low. The layer's copies are spectators, and whatever the equation names is added to them. Every structure has that same count, which stay whole on the slab but are arranged anew, and its energy is taken against the layer alone, as its own search arranged it, which needn't be the lowest way. What is added can squeeze the spectators into the rest of a small cell, which can cost more than on a wide face at this coverage. Only a metal atom that is added, bare or in a complex, may bond to spectators, and not if one of its ligands is their like. Any other bond to one counts as another species, and so as another step. Whether such a layer would form, or last at a process's temperature, isn't tested here. Each reactant and product is at its lowest found, in a cell of its own with the whole layer.", "the_layer_alone_in_rev-vdW-DF2": {"copies_by_their_bonds": {"O to 3 Mo": 11, "O to 4 Mo": 1}}, "search": "The learned potential PET-MAD began 18 scans and 40 guesses with the bonds half made, tried tops in 112 further arrangements of the spectators, and refined the lowest. DFT tried 4 of its lowest paths, and a lower one may exist. Moves between sites, of the spectators too, are taken to be faster than the step.", "known_errors": ["Against 15 barriers of small molecules on Ru, Rh, Ir and NiAl, derived from measurements (three are those of functionals that match molecular beams, one of them RPBE), the mean absolute error was 0.41 eV (46% of the mean size) in rev-vdW-DF2, 0.50 (55%) in r²SCAN+rVV10, 0.35 (39%) in optB88-vdW and 0.16 (18%) in RPBE. On average rev-vdW-DF2 put the 7 from the gas 0.56 eV (77%) too low, the 5 splittings on the surface 0.29 eV (31%) too low and the 3 recombinations 0.28 eV (22%) too high. In rev-vdW-DF2, 29 differences between them of over 0.2 eV (0.87 on average) were 58% off, and 86% had the right sign. So rev-vdW-DF2 missed our pass mark (0.2 eV and 25%, with differences under 50% off and 85% right in sign). RPBE met it. Trends between faces are barely tested. No measured case had a halogen, a precursor or a large ligand, or was on Mo or a silicide.", "That check is of clean faces. Among spectators only two values were checked, water's binding among O on Ru and CO's barrier to burning among O on Rh (with 0.44 of a layer, against the measured 0.5), and the mean absolute error was 0.18 eV (20% of the mean size) in rev-vdW-DF2, 0.33 (37%) in r²SCAN+rVV10, 0.18 (21%) in optB88-vdW and 0.27 (30%) in RPBE. These are too few for a pass.", "A lower arrangement may exist. A fragment that is no step's reactant has seldom had such a start.", "Of 161 random states and tops on covered faces, a search twice as long from another seed found one lower by over 0.1 eV for 29 (18%), by 1.12 eV at most, and only a higher one for 25. It found one for 1 of the 2 that had none.", "In 14 random cases with no spin in the narrower cells, VASP's r²SCAN+rVV10 gave the saddles' heights over their two ends within 0.008 eV of this program's on average (1.0% of their mean size), and 0.04 eV at worst."], "outcome": "On the lowest proposed path DFT found no saddle, and its start relaxed straight to the products. The top is no stationary point: DFT relaxed it with its reacting coordinates held where PET-MAD's path was highest, and with springs on any other bond within the adsorbate that was about to part.", "top_above_the_reactants_eV": {"covered": {"rev-vdW-DF2": -0.02, "r²SCAN+rVV10": -0.01, "optB88-vdW": -0.01, "RPBE": 0.11, "range": "0.13 eV, of values near zero (0.01 eV without RPBE)"}}, "top_above_the_free_molecule_eV": {"covered": {"rev-vdW-DF2": -0.93, "r²SCAN+rVV10": -1.04, "optB88-vdW": -0.97, "RPBE": -0.01, "range": "1.03 eV, 140% of their mean size (0.11 eV without RPBE)", "signs": "too near zero to tell"}}, "top_above_the_products_eV": {"covered": {"rev-vdW-DF2": 5.13, "r²SCAN+rVV10": 5.51, "optB88-vdW": 5.09, "RPBE": 4.8, "range": "0.71 eV, 14% of their mean size (0.42 eV without RPBE)"}}, "reaction_energy_eV": {"covered": {"rev-vdW-DF2": -5.15, "r²SCAN+rVV10": -5.52, "optB88-vdW": -5.09, "RPBE": -4.68, "range": "0.84 eV, 16% of their mean size (0.43 eV without RPBE)", "signs": "agree"}}, "rates": {"about": "By transition-state theory, at kT/h over the highest in free energy of the top and the two sides, with no tunnelling, diffusion or count of equivalent paths. Where two fragments meet, a constant is per site, and is to be multiplied by both coverages. The adsorbate's atoms vibrate harmonically on a rigid slab, with imaginary modes and those under 50 cm⁻¹ raised to that, which understates the entropy of what is loosely bound. They leave out the layer's own vibrations and the entropy of its arrangements.", "°C": [200, 300, 400], "forward": {"rev-vdW-DF2_zero_point_change_to_the_top_eV": -0.05, "rev-vdW-DF2_prefactor_over_the_top_at_300_°C_per_s": "4.1e+12", "log10_rate_constant_per_s": {"rev-vdW-DF2": [13.0, 13.1, 13.1], "r²SCAN+rVV10": [13.0, 13.1, 13.1], "optB88-vdW": [13.0, 13.1, 13.1], "RPBE": [11.9, 12.0, 12.2], "range": [1.1, 1.1, 0.9], "range_without_RPBE": [0.0, 0.0, 0.0]}}, "backward": {"rev-vdW-DF2_zero_point_change_to_the_top_eV": -0.04, "rev-vdW-DF2_prefactor_over_the_top_at_300_°C_per_s": "1.2e+14", "log10_rate_constant_per_s": {"rev-vdW-DF2": [-40.5, -30.8, -24.0], "r²SCAN+rVV10": [-44.4, -34.0, -26.8], "optB88-vdW": [-39.9, -30.3, -23.7], "RPBE": [-36.6, -27.7, -21.5], "range": [7.8, 6.3, 5.3], "range_without_RPBE": [4.5, 3.7, 3.1]}}, "from_the_gas": {"about": "Of an ideal gas that is trapped at every collision, and then either leaves or takes this step, on 15 sites a nm². It assumes a free way to where the path begins, which may be a ready hole in the layer, so the real chance may be orders of magnitude lower.", "collisions_per_site_and_s_at_10_Pa": [14000.0, 13000.0, 12000.0], "log10_chance_per_collision_if_the_way_in_is_free": {"rev-vdW-DF2": [0.0, 0.0, 0.0], "r²SCAN+rVV10": [0.0, 0.0, 0.0], "optB88-vdW": [0.0, 0.0, 0.0], "RPBE": [-3.6, -3.5, -3.4], "range": [3.6, 3.5, 3.4], "range_without_RPBE": [0.0, 0.0, 0.0]}}}, "in_rev-vdW-DF2": {"apart": {"H2O2*": "O to 1 Mo", "OH*": "O to 3 Mo"}, "along_the_path": {"top": {"eV_against_the_top_on_the_structures_mesh": 0.0, "parting_O1–O3_Å": 1.54, "bonded": "O to 2 Mo"}, "after": {"eV_against_the_top_on_the_structures_mesh": -4.38, "parting_O1–O3_Å": 2.79, "bonded": "O to 2 Mo (×2)"}}, "at_the_top": {"bonds_to_the_slab_Å": {"O1–Mo(s)": [2.29, 2.3]}, "own_bonds_Å": {"O1–H2": 0.99, "O1–O3": 1.54, "O3–H4": 0.99}, "bader_charge_e": -0.1, "bader_charges_e": {"O1": -0.72, "H2": 0.62, "O3": -0.57, "H4": 0.58}, "work_function_eV": {"the_layer_alone": 5.94, "with_it": 5.39}, "wavenumbers_cm-1": "431i 55i 130 198 250 360 503 590 1075 1279 3376 3414", "to_the_nearest_spectators_Å": ["H4–O(l) 1.98", "O1–O(l) 2.58", "O1–O(l) 2.97"], "structure_Å": "O1 0.00 0.00 1.75; H2 -0.48 -0.56 2.41; O3 1.26 0.48 2.49; H4 1.04 1.45 2.50; Mo(s) -0.65 1.17 -0.11; Mo(s) 0.44 -1.34 -0.07; O(l) 0.61 2.51 0.88; O(l) -0.96 -2.31 1.11; O(l) 1.77 -2.29 1.10"}}, "notes": ["On the clean face's lowest proposed path DFT found no saddle, as it only falls towards the products, so there is no top to compare."], "doubts": ["The barrier to getting through the layer from the gas has no estimate here, and may be what limits this step.", "Some of these results are doubtful; see the notes after them."], "notes_on_the_results": {"doubts": ["In rev-vdW-DF2 3 of 5 starts of H2O2* didn't stay as they were. The lowest of those became 2 OH*, 4.57 eV below the given state, which may be short-lived."]}, "run_times": ["a search for a fragment's layers with the learned potential PET-MAD (89 atoms): 1,288 s on 16 vCPUs (AMD EPYC).", "anneals by molecular dynamics, and relaxations with a learned potential, and not DFT (76 atoms): 125 s on one shared H100.", "relaxations with a learned potential, and not DFT (76 atoms): 2 s on one shared H100.", "rev-vdW-DF2 relaxation of a slab in our DFT code, 5 runs (76 atoms): 40 to 81 s each on 16 vCPUs (AMD EPYC, Intel Xeon).", "rev-vdW-DF2 single point on a slab in our DFT code, with a search for lower electronic states, 3 runs (76 to 80 atoms): 17 to 554 s each on 16 vCPUs (AMD EPYC, Intel Xeon).", "a search for a fragment's poses with the learned potential PET-MAD (68 atoms): 184 s on 16 vCPUs (AMD EPYC).", "a search for a step's saddles with the learned potential PET-MAD, 2 runs (68 to 80 atoms): 1,195 to 2,376 s each on 16 vCPUs (AMD EPYC, Intel Xeon).", "a search for a fragment's poses among spectators with the learned potential PET-MAD (80 atoms): 370 s on 16 vCPUs (AMD EPYC).", "rev-vdW-DF2 search for a saddle and its ends in our DFT code, with the learned potential PET-MAD choosing the steps (80 atoms): 1,235 s on 16 vCPUs (AMD EPYC).", "r²SCAN+rVV10 single point on a slab in our DFT code, with a search for lower electronic states, 2 runs (76 to 80 atoms): 117 to 231 s each on 16 vCPUs (AMD EPYC).", "optB88-vdW single point on a slab in our DFT code, with a search for lower electronic states, 2 runs (76 to 80 atoms): 35 to 88 s each on 16 vCPUs (AMD EPYC, Intel Xeon).", "RPBE single point on a slab in our DFT code, with a search for lower electronic states, 2 runs (76 to 80 atoms): 31 to 188 s each on 16 vCPUs (AMD EPYC, Intel Xeon).", "rev-vdW-DF2 force constants of an adsorbate by finite differences in our DFT code (80 atoms): 289 s on 16 vCPUs (AMD EPYC)."]}